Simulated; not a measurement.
{"formula": "PtBe5", "space_group": "F-43m", "property": "Seebeck coefficient against doping and temperature", "of": {"carriers": "holes"}, "method": {"name": "Boltzmann equation at a constant relaxation time, on HSE06's bands with spin–orbit coupling, as our own script fitted them to its levels and r²SCAN's", "program": "The DFT code and BoltzTraP2 26.3.1", "known_error": "In our tests on five undoped semimetals at 300 K, it had the wrong sign in two, and missed the measured coefficients by 8 to 79 μV/K, while it gave another, Fe₂VAl, a false gap of about 1 eV. In later tests with the DFT code on ScAs and WSi₂, whose bands overlap by over 1 eV, it had the right signs, and missed their small coefficients by up to 7 μV/K. In our tests on 16 doped crystals with gaps under 1 eV in r²SCAN, it missed 66 measured coefficients by 20 μV/K in the median, and nine in ten by under 70."}, "notes": ["BoltzTraP2 interpolated the bands from 418 k-points that symmetry leaves distinct, and misses further points near the edges by about 1 meV.", "In an intermetallic compound of a transition metal, HSE06 can make the gap far too wide.", "The undoped values hang on the gap, and the coefficient above all on the assumption that electrons and holes have the same relaxation time. At 300 K they hold only for a perfect crystal, since a real one's defects can outnumber so few carriers.", "Each mass is that of one parabolic band with as many holes and the same conductivity or Seebeck coefficient. Those are of the holes alone, and count the undoped crystal's own among them.", "While one sign of carrier conducts, the coefficient depends on how the relaxation time changes with energy, and not on its length. The second set of values has scattering in proportion to the density of states, which in doped crystals missed measurements by more, nearly always falling short, and sometimes had the wrong sign.", "The highest power factor is sought among the dopings of 10¹⁷ to 10²¹ per cm³ that give the coefficient the carriers' own sign, and leave the Fermi level within 0.5 eV of the gap.", "Doping only moves the Fermi level in the static crystal's bands, which is crude at 10²¹ per cm³. Phonon drag and polarons are left out, and whether the crystal can be so doped or so heated isn't calculated.", "The remaining notes are on the crystal's structure and ground state.", "In an intermetallic compound, boride, carbide or silicide of a transition metal, the gap in r²SCAN can be too wide as well as too narrow."], "caution": "Some of these results are doubtful; see the notes after them.", "structure": {"cell": {"a": 5.961}, "sites": [["Pt", "4a", 0, 0, 0], ["Be", "4c", 0.25, 0.25, 0.25], ["Be", "16e", 0.6245, 0.6245, 0.6245]], "relaxed_in": "r²SCAN", "starting_structure": "a calculated one from the Materials Project"}, "values": {"net_doping_per_cm3": [1e+18, 1e+19, 1e+20, 1e+21], "seebeck_coefficient_microvolt_per_K": {"300 K": [483, 295, 132, 36], "600 K": [195, 300, 212, 69], "900 K": [130, 157, 227, 96]}, "seebeck_coefficient_with_scattering_by_density_of_states_microvolt_per_K": {"300 K": [397, 211, 77, 11], "600 K": [268, 272, 142, 42], "900 K": [194, 200, 179, 69]}, "conductivity_over_relaxation_time_1e18_per_ohm_m_s": {"300 K": [0.14, 1.4, 13, 94], "600 K": [1.1, 1.8, 12, 89], "900 K": [5.4, 5.7, 12, 84]}, "undoped_seebeck_coefficient_microvolt_per_K": {"300 K": 223, "600 K": 172, "900 K": 127}, "undoped_seebeck_coefficient_with_scattering_by_density_of_states_microvolt_per_K": {"300 K": 400, "600 K": 262, "900 K": 194}, "undoped_conductivity_over_relaxation_time_1e18_per_ohm_m_s": {"300 K": 0.016, "600 K": 1.1, "900 K": 5.3}, "undoped_carriers_of_each_sign_per_cm3": {"300 K": 7.6e+16, "600 K": 6.2e+18, "900 K": 3.5e+19}, "fermi_level_below_the_valence_band_top_eV": {"300 K": [-0.07, -0.01, 0.08, 0.28], "600 K": [-0.12, -0.08, 0.04, 0.27], "900 K": [-0.11, -0.1, -0.01, 0.25]}, "conductivity_mass_in_electron_masses": {"300 K": [0.2, 0.2, 0.21, 0.3], "600 K": [0.22, 0.23, 0.23, 0.32], "900 K": [0.26, 0.26, 0.26, 0.34]}, "seebeck_mass_in_electron_masses": {"300 K": [0.96, 0.98, 1.1, 1.2], "600 K": [1.1, 1.1, 1.2, 1.2], "900 K": [1.2, 1.2, 1.2, 1.1]}, "highest_power_factor_over_relaxation_time_1e10_W_per_m_K2_s": {"300 K": 23, "600 K": 62, "900 K": 95}, "doping_at_that_power_factor_per_cm3": {"300 K": 1e+20, "600 K": 3e+20, "900 K": 4e+20}, "seebeck_coefficient_at_that_power_factor_microvolt_per_K": {"300 K": 115, "600 K": 143, "900 K": 153}, "gap_of_these_bands_eV": 0.31}, "ground_state": {"method": "r²SCAN", "program": "dft", "energy_above_hull_meV_per_atom": 0, "magnetic_order": "none"}, "notes_on_the_results": {"notes": ["The bands are r²SCAN's, corrected by a fit to HSE06's own levels at 58 k-points. Near the edges the fit misses a point that is left out of it by about 2 meV, on average.", "The bands have a gap of 0.31 eV, against a gap of 0.08 eV in r²SCAN with spin–orbit coupling.", "Within 0.3 eV of their top, the valence bands have maxima at a point near k = (0.27, 0.27, 0) (12 valleys, in one spin–orbit branch), at a point near k = (0.25, 0.25, 0) (12 valleys, in one spin–orbit branch, 0.04 eV lower) and at Γ (one valley, 0.27 eV lower). Here k is in the reciprocal axes of the conventional cell. Valleys with a barrier of under 15 meV between them count as one. Where the coupling parts the spins, a valley that is named for a point may lie beside it.", "The undoped crystal's own electrons and holes change the coefficient by 10 μV/K or more up to 10¹⁹ per cm³ at 600 K and up to 10²⁰ at 900 K, and the second set's often at heavier doping and lower temperature too. Those values hang on the gap, and on giving electrons and holes the same relaxation time."]}, "run_times": {"this_property": ["r²SCAN+SOC single point with band energies, 4 runs (6 atoms, 7×7×7 k-mesh): from 6 s (bands at 10 k-points) to 8 s (bands at 35 k-points) on 4 vCPUs, summing to 27 s.", "r²SCAN+SOC single point with band energies, 3 runs (6 atoms, 7×7×7 k-mesh): from 5 s (bands at 120 k-points) to 8 s (bands at 165 k-points) on 16 vCPUs (AMD EPYC), summing to 21 s.", "Gaussian-process model of a hybrid's correction to the bands, 3 runs: 2 s each on 4 vCPUs (AMD EPYC), summing to 6 s.", "HSE06+SOC single point with band energies, 2 runs (6 atoms, 5×5×5 k-mesh, light settings): 17 s (bands at 20 k-points) and 22 s (bands at 28 k-points) on 16 vCPUs (AMD EPYC).", "BoltzTraP2, band interpolation and Boltzmann transport (6 atoms, 8 bands, 418 irreducible k-points): 27 s on 4 vCPUs (AMD EPYC).", "BoltzTraP2, band interpolation and search for valleys (6 atoms, 8 bands, 418 irreducible k-points): 29 s on 4 vCPUs (AMD EPYC).", "Together these used 22 vCPU-minutes."]}}